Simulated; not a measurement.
{"material": "amorphous SiO₂/largely crystalline HfO₂ with an oxide layer of 50% Ba and 50% Yb", "family": "dipole layers between amorphous silica and largely crystalline hafnia", "design": {"dopant": "Ba", "codopant": "Yb", "share": 50}, "added_cations_1e14_per_cm2": {"Ba": 3.63, "Yb": 3.63}, "method": "Learned potentials made this structure. NEP89 quenched the two films, and PET-MAD relaxed them, and then, with every mass set to 25 u, melted the middle of the stack at 5000 K, held it at 3200 K for 4.5 ps, cooled it to 1400 K in 9 ps and then to 100 K, and relaxed it. r²SCAN in VASP at 420 eV (PAW, Γ point, dipole correction) then relaxed it for up to 12 steps, towards 0.12 eV/Å. Atoms tagged 0 stayed where the potentials put them, and those tagged 2 moved as one body. A threshold shift is the vacuum step of a blank, which is the same stack with a layer of HfO₂, less this stack's. The learned potential is poor for open 4f shells, so it melted Lu in place of Yb, and only the DFT relaxation tells the two apart. There Yb is trivalent, with its 4f electrons held in the core, so their levels are left out of the gap. Our DFT code has no PAW file of Eu, Gd or Yb with 4f in the core, so VASP calculated these cells. The undoped ones are our DFT code's.", "check_against_measurements": "This method missed its check: for six elements, differences between mean shifts were 0.32 V off, where 0.25 was allowed and predicting no change gives 0.44. That supports a large change's direction, and not its size. The other quantities are unchecked. No measured shift was compared for Ba. No measured shift was compared for Yb.", "limits": "There is no silicon channel, gate metal or fixed charge, and the layer was put at the interface by hand. The potentials have no explicit long-range electrostatics. PET-MAD's energies favour large dipoles more than r²SCAN's do, so it probably exaggerates differences between layers. The slab's free faces can set its gap. The melt's height is fixed by an assumed volume for each oxide, which the added thickness mostly repeats.", "note": "This is one small glass. Its step scatters from glass to glass by 0.6 to 1.2 V, depending on the layer, so only the mean of many is a prediction. A state's shares are of its weight inside VASP's PAW spheres, and another division would give other shares.", "zero_of_the_shifts": "The blank only adds HfO₂ to HfO₂, which should shift nothing, yet its vacuum step lies 0.26 ± 0.05 V from that of the stack with no layer, for an unknown cause. So the zero of these shifts is unsure by about that much, and those from the blank were mostly more negative than the measured ones.", "threshold_shift_of_all_cells_V": {"mean": -0.922, "standard_error": 0.08, "cells": 127, "mean_from_the_stack_with_no_layer": -0.654}, "r2SCAN": {"vacuum_step_hafnia_less_silica_eV": -1.239, "slab_gap_eV": 4.24, "highest_filled_state_shares": {"O": 0.95, "Si": 0.02, "Hf": 0.0, "Yb": 0.03, "Ba": 0.0}, "lowest_empty_state_shares": {"O": 0.14, "Si": 0.0, "Hf": 0.86, "Yb": 0.0, "Ba": 0.0}, "threshold_shift_V": -0.764, "largest_force_left_eV_per_angstrom": 0.151, "dopants": {"Ba": {"effective_coordination_number": 7.05, "oxygen_bond_angstrom": 2.766, "share_of_its_oxygens_on_Si": 0.7, "share_of_its_oxygens_on_Hf": 0.43}, "Yb": {"effective_coordination_number": 4.7, "oxygen_bond_angstrom": 2.158, "share_of_its_oxygens_on_Si": 0.72, "share_of_its_oxygens_on_Hf": 0.33}}, "Si_O_Si_bridges": 40, "oxygens_on_one_Si": 16, "O_O_bonds": 0}, "structure_from_the_learned_potentials": {"cell_angstrom": [10.5, 10.5, 30.0], "elements": "O O Si O Si Si Si O O O O Si O O O O O O O Si O Si O Si O Si Si O O Si O Si O O O O O Si O O Si O Si Si O O Si O O O O Si Si O O O Si O Si O O O O O O O O Si O Si Si O Hf O O Hf O Hf O O Hf O Hf O O O O O Hf Hf O O Hf O O O O Hf O O Hf O O O O O O O Hf Hf O O O O Hf O Hf O Hf Hf O O Hf Hf Hf O O Hf O O Hf O Hf O O O O Hf O Hf O O O O O O Yb O Yb O O Ba O Yb O O O Ba O Ba Ba Yb", "tags": "011100011011011010010101011011011011110001000101111110110001100010011101221111111222212112211211212112111122122121222221122211212222211122112121111111111111111111", "positions_angstrom": [[1.367, 3.552, 9.156], [1.131, 3.468, 11.782], [6.77, 5.055, 9.691], [5.336, 0.651, 10.772], [2.68, 0.043, 7.361], [1.785, 3.06, 7.66], [7.221, 2.867, 6.045], [7.864, 10.334, 13.432], [7.794, 1.138, 10.713], [1.906, 1.447, 7.593], [8.496, 4.122, 16.982], [5.577, 7.67, 11.333], [5.672, 4.278, 8.748], [4.324, 6.843, 15.237], [3.42, 4.543, 14.19], [3.459, 10.0, 8.707], [0.519, 4.019, 14.762], [0.466, 3.497, 6.734], [2.461, 7.602, 8.686], [0.501, 5.483, 15.355], [6.526, 1.433, 5.643], [3.207, 5.701, 15.275], [8.234, 2.994, 7.397], [6.751, 10.405, 10.486], [9.153, 5.465, 6.667], [1.181, 10.162, 13.713], [7.257, 4.991, 16.426], [6.089, 9.77, 6.877], [5.341, 7.279, 12.851], [8.996, 9.224, 12.967], [8.081, 5.749, 8.985], [0.462, 10.122, 10.842], [9.535, 3.111, 10.213], [5.876, 3.805, 6.258], [7.375, 6.195, 17.551], [3.168, 5.142, 16.795], [7.394, 5.721, 14.889], [0.633, 2.831, 10.443], [10.291, 7.312, 7.98], [7.688, 7.738, 7.455], [4.943, 3.433, 7.568], [5.848, 4.238, 16.267], [8.811, 6.591, 7.788], [9.366, 3.856, 6.515], [3.839, 0.305, 6.213], [4.07, 8.166, 10.797], [5.399, 0.698, 6.61], [3.778, 2.352, 12.294], [7.913, 8.276, 15.569], [4.922, 9.63, 15.887], [9.521, 9.654, 11.505], [7.648, 1.497, 13.561], [8.31, 7.046, 14.623], [5.242, 8.067, 8.667], [7.186, 3.881, 10.789], [7.752, 1.624, 15.146], [3.756, 8.474, 9.239], [8.5, 3.417, 5.125], [6.584, 8.789, 8.045], [6.611, 8.944, 11.264], [1.773, 6.431, 14.908], [1.533, 9.385, 7.064], [3.312, 3.668, 7.358], [7.314, 9.8, 9.094], [8.47, 10.44, 17.364], [0.505, 9.265, 9.457], [5.182, 1.82, 7.8], [8.264, 2.654, 11.052], [6.166, 1.843, 13.013], [4.819, 1.162, 12.272], [1.046, 8.33, 8.243], [0.673, 1.168, 10.444], [8.404, 9.603, 23.341], [4.906, 0.539, 24.868], [9.895, 1.166, 19.694], [1.286, 0.017, 19.527], [1.358, 9.306, 21.183], [3.25, 0.328, 16.395], [8.382, 9.243, 21.152], [6.991, 1.197, 19.846], [10.355, 2.871, 20.714], [10.152, 5.471, 23.059], [1.4, 4.352, 23.344], [3.154, 0.215, 23.056], [3.153, 5.462, 23.05], [3.236, 9.675, 19.384], [10.154, 0.22, 23.048], [2.273, 9.547, 14.787], [1.474, 5.523, 18.742], [6.654, 6.938, 24.441], [1.402, 0.537, 24.869], [0.564, 5.514, 16.966], [5.068, 0.146, 19.581], [1.4, 2.979, 24.819], [2.548, 7.189, 18.672], [10.101, 6.5, 19.043], [4.899, 2.981, 24.823], [8.489, 5.1, 18.984], [3.152, 2.937, 22.863], [8.41, 7.706, 13.114], [6.484, 3.016, 20.697], [8.401, 5.791, 24.875], [5.028, 9.466, 21.269], [1.385, 4.128, 21.251], [10.268, 3.937, 19.06], [1.726, 1.701, 20.479], [10.153, 8.194, 22.862], [6.653, 8.192, 22.858], [6.557, 7.934, 20.804], [10.154, 6.941, 24.447], [4.903, 5.789, 24.864], [4.844, 7.032, 20.363], [10.154, 2.944, 22.861], [6.532, 9.154, 19.103], [3.154, 6.936, 24.437], [3.153, 8.188, 22.854], [10.155, 1.687, 24.442], [6.655, 0.22, 23.051], [6.654, 1.685, 24.446], [3.17, 3.174, 20.767], [8.466, 3.796, 21.064], [8.405, 0.538, 24.869], [1.403, 9.602, 23.34], [3.154, 1.686, 24.447], [10.094, 7.711, 20.685], [6.678, 4.115, 19.134], [8.403, 8.233, 24.814], [3.023, 7.935, 20.604], [4.903, 8.23, 24.812], [8.405, 2.979, 24.816], [4.903, 4.348, 23.344], [6.654, 5.467, 23.052], [8.404, 4.354, 23.346], [4.665, 1.813, 20.554], [4.525, 1.098, 17.808], [8.11, 6.661, 20.493], [1.406, 8.231, 24.813], [4.905, 9.602, 23.34], [4.889, 4.2, 21.279], [8.392, 10.337, 19.334], [1.406, 5.79, 24.87], [2.916, 3.963, 18.961], [6.648, 2.94, 22.865], [1.391, 6.735, 20.836], [1.539, 0.168, 17.484], [0.962, 1.195, 14.053], [2.087, 2.968, 13.524], [3.142, 2.129, 15.763], [7.067, 10.166, 15.855], [9.788, 6.503, 14.969], [10.252, 9.354, 14.022], [4.984, 7.159, 17.638], [1.49, 9.812, 12.113], [4.208, 3.325, 17.213], [6.067, 6.239, 10.601], [10.193, 9.14, 19.217], [4.479, 10.372, 13.124], [0.048, 8.369, 16.768], [8.572, 2.514, 12.676], [10.093, 2.239, 16.47], [5.649, 4.597, 13.14], [4.155, 8.602, 14.076]]}, "structure_after_r2SCAN": {"cell_angstrom": [10.5, 10.5, 30.0], "elements": "O O Si O Si Si Si O O O O Si O O O O O O O Si O Si O Si O Si Si O O Si O Si O O O O O Si O O Si O Si Si O O Si O O O O Si Si O O O Si O Si O O O O O O O O Si O Si Si O Hf O O Hf O Hf O O Hf O Hf O O O O O Hf Hf O O Hf O O O O Hf O O Hf O O O O O O O Hf Hf O O O O Hf O Hf O Hf Hf O O Hf Hf Hf O O Hf O O Hf O Hf O O O O Hf O Hf O O O O O O Yb O Yb O O Ba O Yb O O O Ba O Ba Ba Yb", "tags": "011100011011011010010101011011011011110001000101111110110001100010011101221111111222212112211211212112111122122121222221122211212222211122112121111111111111111111", "positions_angstrom": [[1.367, 3.552, 9.156], [1.134, 3.48, 11.786], [6.765, 5.069, 9.697], [5.306, 0.634, 10.772], [2.68, 0.043, 7.361], [1.785, 3.06, 7.66], [7.221, 2.867, 6.045], [7.832, 10.34, 13.393], [7.76, 1.162, 10.686], [1.906, 1.447, 7.593], [8.406, 4.164, 16.984], [5.568, 7.679, 11.341], [5.672, 4.278, 8.748], [4.295, 6.82, 15.208], [3.352, 4.572, 14.094], [3.459, 10.0, 8.707], [0.486, 4.026, 14.811], [0.466, 3.497, 6.734], [2.461, 7.602, 8.686], [0.456, 5.503, 15.38], [6.526, 1.433, 5.643], [3.166, 5.685, 15.23], [8.234, 2.994, 7.397], [6.735, 10.409, 10.481], [9.153, 5.465, 6.667], [1.1, 10.171, 13.709], [7.144, 4.993, 16.404], [6.089, 9.77, 6.877], [5.318, 7.285, 12.856], [8.944, 9.214, 12.936], [8.081, 5.749, 8.985], [0.444, 10.127, 10.836], [9.534, 3.111, 10.22], [5.876, 3.805, 6.258], [7.177, 6.163, 17.573], [3.151, 5.097, 16.729], [7.331, 5.727, 14.881], [0.632, 2.835, 10.45], [10.291, 7.312, 7.98], [7.688, 7.738, 7.455], [4.943, 3.433, 7.568], [5.78, 4.174, 16.193], [8.811, 6.591, 7.788], [9.366, 3.856, 6.515], [3.839, 0.305, 6.213], [4.063, 8.173, 10.797], [5.399, 0.698, 6.61], [3.701, 2.25, 12.349], [7.846, 8.283, 15.547], [4.792, 9.602, 15.921], [9.495, 9.654, 11.482], [7.612, 1.496, 13.544], [8.252, 7.049, 14.602], [5.242, 8.067, 8.667], [7.185, 3.901, 10.794], [7.68, 1.6, 15.135], [3.756, 8.474, 9.239], [8.5, 3.417, 5.125], [6.584, 8.789, 8.045], [6.61, 8.943, 11.254], [1.73, 6.443, 14.909], [1.533, 9.385, 7.064], [3.312, 3.668, 7.358], [7.314, 9.8, 9.094], [8.326, 10.424, 17.361], [0.505, 9.265, 9.457], [5.182, 1.82, 7.8], [8.252, 2.665, 11.051], [6.146, 1.868, 12.97], [4.807, 1.122, 12.286], [1.046, 8.33, 8.243], [0.672, 1.172, 10.446], [8.244, 9.498, 23.306], [4.746, 0.433, 24.833], [9.734, 1.109, 19.71], [1.128, -0.024, 19.516], [1.2, 9.249, 21.161], [3.151, 0.33, 16.409], [8.23, 9.175, 21.132], [6.837, 1.128, 19.864], [10.199, 2.82, 20.688], [9.992, 5.366, 23.025], [1.24, 4.247, 23.31], [2.994, 0.11, 23.022], [2.992, 5.357, 23.015], [3.086, 9.638, 19.393], [9.994, 0.115, 23.014], [2.213, 9.591, 14.777], [1.278, 5.512, 18.836], [6.494, 6.833, 24.407], [1.242, 0.432, 24.835], [0.512, 5.571, 16.993], [4.926, 0.102, 19.578], [1.24, 2.874, 24.784], [2.394, 7.154, 18.674], [9.905, 6.464, 19.039], [4.739, 2.875, 24.788], [8.314, 5.057, 18.981], [2.992, 2.831, 22.828], [8.356, 7.695, 13.088], [6.325, 2.946, 20.676], [8.241, 5.686, 24.841], [4.877, 9.412, 21.251], [1.229, 4.068, 21.23], [10.11, 3.907, 19.058], [1.566, 1.672, 20.423], [9.993, 8.088, 22.828], [6.493, 8.087, 22.824], [6.393, 7.889, 20.777], [9.994, 6.836, 24.412], [4.743, 5.684, 24.83], [4.68, 7.003, 20.347], [9.994, 2.839, 22.827], [6.389, 9.12, 19.091], [2.994, 6.83, 24.403], [2.993, 8.083, 22.819], [9.995, 1.582, 24.408], [6.495, 0.114, 23.016], [6.494, 1.58, 24.412], [3.014, 3.122, 20.737], [8.304, 3.736, 21.048], [8.244, 0.432, 24.834], [1.243, 9.497, 23.306], [2.994, 1.58, 24.412], [9.908, 7.677, 20.663], [6.526, 4.008, 19.09], [8.243, 8.127, 24.78], [2.864, 7.896, 20.576], [4.742, 8.125, 24.777], [8.245, 2.874, 24.782], [4.743, 4.242, 23.309], [6.494, 5.362, 23.018], [8.244, 4.249, 23.312], [4.503, 1.764, 20.529], [4.398, 1.073, 17.831], [7.929, 6.616, 20.481], [1.246, 8.126, 24.778], [4.745, 9.496, 23.306], [4.735, 4.124, 21.258], [8.237, 10.291, 19.318], [1.245, 5.685, 24.836], [2.756, 3.96, 18.959], [6.488, 2.835, 22.831], [1.212, 6.687, 20.792], [1.43, 0.164, 17.494], [0.832, 1.198, 14.039], [2.036, 2.947, 13.562], [3.079, 2.123, 15.756], [6.949, 10.155, 15.833], [9.73, 6.5, 14.958], [10.196, 9.327, 14.004], [4.806, 7.192, 17.63], [1.459, 9.813, 12.122], [4.147, 3.326, 17.229], [6.056, 6.253, 10.598], [10.038, 9.105, 19.205], [4.585, 10.318, 13.163], [-0.05, 8.37, 16.763], [8.554, 2.509, 12.675], [9.979, 2.235, 16.469], [5.6, 4.593, 13.132], [4.069, 8.579, 14.067]]}, "run_times": ["melt and quench of 2 cells with the learned potential PET-MAD, 64 runs (162 atoms): 2,030 to 5,521 s each on 4 vCPUs (AMD EPYC, Intel Xeon).", "r²SCAN relaxation in VASP, 128 runs (162 atoms): 865 to 6,816 s each on 16 vCPUs (AMD EPYC, Intel Xeon).", "HSE06 single point in VASP, 4 runs (162 atoms): 1,138 to 2,024 s each on 16 vCPUs (AMD EPYC, Intel Xeon)."]}